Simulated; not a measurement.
{"formula": "FrAmPo2", "space_group": "R-3m", "property": "band gap", "method": {"name": "HSE06, without phonons or spin–orbit coupling", "program": "dft", "known_error": "In our tests HSE06 left no gap in two magnets that are measured to have one of about 1 eV or more."}, "notes": ["The calculation keeps the crystal's symmetry, so it could miss a gap that needs orbitals or charges to order, or atoms to pair.", "The remaining notes are on the crystal's structure and ground state.", "Nearly all the compounds of Am, Fr and Po from which the hull is built are copies of like elements' compounds, so a missing competing phase is likelier than usual.", "A partly filled 5f shell has several states in r²SCAN, and a calculation can end in one that is up to 0.1 eV per atom above the lowest, with another gap and another ranking of the magnetic orders. In our tests, r²SCAN's volumes for metals with moments on americium ran from 4 to 15% too large. In our tests against measurement, r²SCAN bound trivalent americium too weakly, by about 0.8 eV for each Am atom, and tetravalent by 0.4. So it can make americium divalent where it really isn't.", "The ground state's moments on americium are the spins alone, without the orbital moments that spin–orbit coupling brings. In trivalent americium, the usual kind, the orbital moment cancels the spin, so americium may really have no moment.", "DFT can miss strong correlation in the 5f bands of americium, so the real states at the Fermi level may be quite different.", "r²SCAN+rVV10 can give a metal moments that are too large, or that the real one lacks, and can choose the wrong order."], "caution": "The crystal's structure or ground state is in some doubt; see the notes after the results.", "structure": {"cell": {"a": 4.748, "c": 27.395}, "sites": [["Fr", "3a", 0, 0, 0], ["Am", "3b", 0, 0, 0.5], ["Po", "6c", 0, 0, 0.2301]], "relaxed_in": "r²SCAN+rVV10", "starting_structure": "a guess, made by putting other elements into another crystal's structure, with its cell estimated from like compounds, by learned potentials and a fit to DFT's volumes"}, "values": {"band_gap_eV": 0.0}, "ground_state": {"method": "r²SCAN+rVV10", "program": "dft", "energy_above_hull_meV_per_atom": 21, "band_gap_eV": 0.0, "band_gap_with_spin_orbit_eV": 0.0, "magnetic_order": "antiferromagnetic", "kind_of_order_is_decided_in_this_method": false}, "notes_on_the_results": {"notes": ["The remaining notes are on the crystal's structure and ground state.", "The magnetic order is undecided, since the lowest states are too close to rank with confidence."]}, "run_times": {"this_property": ["HSE06 single point with band energies, 2 runs (8 atoms, 25 k-points, bands at 5 k-points, spin-polarised): 3.5 to 6.4 min each on 32 vCPUs (AMD EPYC).", "PBEsol+U single point, 3 runs (8 atoms, 16 k-points, spin-polarised): 17 to 19 s each on 4 vCPUs (Intel Xeon), summing to 54 s.", "PBEsol+U search for the lowest filling of the orbitals (8 atoms, 16 k-points, spin-polarised, light settings): 15 s on 4 vCPUs (Intel Xeon).", "Together these used 5.3 vCPU-hours."]}}